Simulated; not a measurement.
{"formula": "C12H14Cl4N4O2Pt", "space_group": "P-1", "property": "effective masses", "method": {"name": "r²SCAN+rVV10 without spin–orbit coupling or phonons, as the bare bands' conductivity masses, averaged over each edge's carriers at 300 K", "program": "The DFT code and BoltzTraP2 26.3.1"}, "notes": ["A carrier's mass is the harmonic mean over directions.", "The distance to the next band is the least at one k-point, among the states within 0.1 eV of the edge.", "A density-of-states mass gives the effective density of states at 300 K, and can lie under the conductivity mass where a band isn't parabolic.", "Spin–orbit coupling on its heavy atoms can change the masses markedly.", "Values are capped at 50 mₑ. A heavier mass is only rough, and the interpolation's noise can make it far too light.", "Coordinates of k are in the reciprocal axes of the conventional cell.", "The remaining notes are on the crystal's structure and ground state.", "With spin–orbit coupling a gap in r²SCAN+rVV10 is usually too narrow, so it needn't be nearer the real one than the gap without."], "caution": "The crystal's structure or ground state is in some doubt; see the notes after the results.", "values": {"electron_mass_mₑ": 4.4, "electron_masses_by_direction_mₑ": {"at 8° from [01−1]": 1.9, "at 19° from [011]": 9.2, "at 6° from a": 18}, "electron_density_of_states_mass_mₑ": 5.4, "effective_density_of_conduction_states_at_300_K_per_cm3": 3.2e+20, "conduction_bottom_at": "zone-boundary point k = (0.5, 0, 0.5)", "distance_to_the_next_conduction_band_eV": 0.14, "hole_mass_mₑ": 35, "hole_masses_by_direction_mₑ": {"at 3° from a": 17, "at 18° from [011]": "over 50", "at 14° from [01−1]": "over 50"}, "hole_density_of_states_mass_mₑ": 19, "effective_density_of_valence_states_at_300_K_per_cm3": 2.1e+21, "valence_top_at": "zone-boundary point k = (0.5, 0.5, 0.5)", "distance_to_the_next_valence_band_eV": 0.03}, "structure": {"cell": {"a": 6.832, "b": 7.326, "c": 8.307, "alpha": 89.14, "beta": 73.75, "gamma": 88.23}, "sites": [["Pt", "1a", 0, 0, 0], ["C", "2i", 0.0107, 0.3226, 0.6556], ["C", "2i", 0.0946, 0.7671, 0.4403], ["C", "2i", 0.0876, 0.6388, 0.1775], ["C", "2i", 0.2277, 0.3804, 0.5914], ["C", "2i", 0.2934, 0.8143, 0.3665], ["C", "2i", 0.2875, 0.6876, 0.1096], ["O", "2i", 0.3031, 0.4667, 0.6853], ["N", "2i", 0.3301, 0.3366, 0.4345], ["N", "2i", 0.3833, 0.7724, 0.2056], ["H", "2i", 0.0297, 0.8003, 0.5716], ["H", "2i", 0.0063, 0.5708, 0.1029], ["H", "2i", 0.2675, 0.2678, 0.3574], ["H", "2i", 0.3855, 0.884, 0.4316], ["H", "2i", 0.3722, 0.6645, 0.9802], ["H", "2i", 0.4726, 0.3879, 0.3865], ["H", "2i", 0.4694, 0.1874, 0.8473], ["Cl", "2i", 0.2033, 0.1886, 0.1016], ["Cl", "2i", 0.2687, 0.9517, 0.7622]], "relaxed_in": "r²SCAN+rVV10", "starting_structure": "a measured one from the Crystallography Open Database"}, "ground_state": {"method": "r²SCAN+rVV10", "program": "dft", "energy_above_hull_meV_per_atom": 199, "magnetic_order": "none"}, "notes_on_the_results": {"notes": ["Holes, whose edge lies at the zone-boundary point k = (0.5, 0.5, 0.5): 16.7 mₑ at 3° from a, 73 at 18° from [011] and 86 at 14° from [01−1], with a harmonic mean of 35.3. Their density-of-states mass, with all bands and valleys, is 19.1 mₑ. At the edge's own wavevector, the next band lies 0.13 eV lower. Among the states within 0.1 eV of the edge, that vertical distance falls to about 0.03 eV.", "The remaining notes are on the crystal's structure and ground state.", "In our tests on crystals of molecules, so narrow a gap in r²SCAN+rVV10 was typically 25 to 40% narrower than HSE06's."], "on_the_method": {"known_error": "We have no test on crystals of molecules or on bands as narrow as its electrons' and holes', whose masses depend strongly on the functional, and whose real carriers often hop as small polarons."}}, "run_times": {"this_property": ["r²SCAN+rVV10 single point with band energies, 5 runs (37 atoms, 24 k-points): from 16 s (bands at 300 k-points) to 42 s (bands at 320 k-points) on 16 vCPUs, summing to 2.4 min.", "BoltzTraP2, band interpolation and Boltzmann transport (37 atoms, 6 bands, 469 irreducible k-points): 7 s on 4 vCPUs (AMD EPYC).", "Together these used 38 vCPU-minutes."]}}